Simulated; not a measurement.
{"formula": "La3CoPd", "space_group": "P2_1/c", "property": "Bader charges", "method": {"name": "r²SCAN, with Bader's analysis of the density", "program": "our DFT code", "known_error": "In our tests on over 100 crystals, our DFT code's and VASP's mean charges of an element differed by 0.01 e in the median, and by about 0.3 e at most, in perchlorates, where our DFT code's match a calculation with all the electrons."}, "notes": ["Sites are numbered by element in the order of the structure's list, and are given only where an element's atoms differ by 0.05 e or more.", "A Bader charge is not an oxidation state: in a salt it's usually smaller, and in an alloy it also counts how the atoms share the space.", "Our own script averages the atoms' charges, and gives any maximum of the density on a bond between two like atoms of a non-metal or metalloid to those atoms.", "Electrons between the atoms, as in an electride, count as an atom's unless the density has a maximum there.", "The remaining notes are on the crystal's structure and ground state.", "r²SCAN puts the magnetic metals Cr, Fe and Co too low in energy beside many of their compounds, so one that has been made can seem unstable, most of all where that element is among its competing phases."], "values": {"mean_charges_e": {"La": 0.97, "Co": -1.2, "Pd": -1.71}, "charges_of_unlike_sites_e": {"La1": 1.06, "La2": 1.09, "La3": 0.77}, "mean_basin_volumes_Å3": {"La": 26.5, "Co": 20.5, "Pd": 32.0}}, "structure": {"cell": {"a": 7.354, "b": 7.181, "c": 11.466, "beta": 119.22}, "sites": [["La", "4e", 0.0994, 0.188, 0.2472], ["La", "4e", 0.2917, 0.5205, 0.0763], ["La", "4e", 0.3237, 0.4908, 0.5532], ["Co", "4e", -0.0084, 0.6938, 0.5462], ["Pd", "4e", 0.3204, 0.7015, 0.8132]], "relaxed_in": "r²SCAN", "starting_structure": "a calculated one from the Alexandria database"}, "ground_state": {"method": "r²SCAN", "program": "our DFT code", "energy_above_hull_meV_per_atom": 74, "magnetic_order": "none"}, "run_times": {"this_property": ["Our DFT code, r²SCAN single point with Bader charges (20 atoms, 168 k-points): 64 s on 16 vCPUs (Intel Xeon)."]}}